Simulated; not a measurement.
{"formula": "BaSrZnS3", "space_group": "Pnma", "property": "Bader charges", "method": {"name": "r²SCAN+rVV10, with Bader's analysis of the density", "program": "our DFT code", "known_error": "In our tests on over 100 crystals, our DFT code's and VASP's mean charges of an element differed by 0.01 e in the median, and by about 0.3 e at most, in perchlorates, where our DFT code's match a calculation with all the electrons."}, "notes": ["Sites are numbered by element in the order of the structure's list, and are given only where an element's atoms differ by 0.05 e or more.", "A Bader charge is not an oxidation state: in a salt it's usually smaller, and in an alloy it also counts how the atoms share the space.", "Our own script averages the atoms' charges, and gives any maximum of the density on a bond between two like atoms of a non-metal or metalloid to those atoms.", "The remaining notes are on the crystal's structure and ground state.", "The gap in r²SCAN+rVV10 is typically 20 to 30% too narrow, by our tests."], "structure": {"cell": {"a": 8.599, "b": 4.082, "c": 16.962}, "sites": [["Ba", "4c", 0.2411, 0.25, 0.0429], ["Sr", "4c", 0.078, 0.25, 0.7822], ["Zn", "4c", 0.1342, 0.25, 0.3636], ["S", "4c", 0.1827, 0.25, 0.2285], ["S", "4c", 0.3788, 0.25, 0.4207], ["S", "4c", 0.4981, 0.25, 0.897]], "relaxed_in": "r²SCAN+rVV10", "starting_structure": "a calculated one from the Open Quantum Materials Database"}, "values": {"mean_charges_e": {"Ba": 1.47, "Sr": 1.54, "Zn": 0.87, "S": -1.3}, "charges_of_unlike_sites_e": {"S1": -1.35, "S2": -1.31, "S3": -1.23}, "mean_basin_volumes_Å3": {"Ba": 26.3, "Sr": 18.6, "Zn": 13.0, "S": 30.3}}, "ground_state": {"method": "r²SCAN+rVV10", "program": "our DFT code", "energy_above_hull_meV_per_atom": 8, "magnetic_order": "none"}, "run_times": {"this_property": ["Our DFT code, r²SCAN+rVV10 single point with Bader charges (24 atoms, 80 k-points): 20 s on 16 vCPUs (AMD EPYC)."]}}